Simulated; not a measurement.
{"formula": "Cu2ZnGeS4", "space_group": "I-4", "property": "spin–orbit splittings at the band edges", "method": {"name": "r²SCAN with spin–orbit coupling", "program": "dft", "known_error": "In our tests on 11 semiconductors with no atom heavier than tellurium, r²SCAN's split-off energies were typically 5% under the measured ones (in Carrier and Wei, arXiv:cond-mat/0403409), while its gaps are usually too narrow, and its spin splittings have had only one test against measurement (Sakano et al., arXiv:1205.3005)."}, "notes": ["The bands, and so the gap, were made self-consistent with spin–orbit coupling, with no atom moved.", "The remaining notes are on the crystal's structure and ground state.", "r²SCAN puts Cu's and Ag's filled d levels too high, so such a compound's gap is typically 0.6 to 1.1 eV too narrow, and can close."], "caution": "Some of these results are doubtful; see the notes after them.", "structure": {"cell": {"a": 5.307, "c": 10.524}, "sites": [["Cu", "2a", 0, 0, 0], ["Cu", "2c", 0, 0.5, 0.25], ["Zn", "2b", 0, 0, 0.5], ["Ge", "2d", 0, 0.5, 0.75], ["S", "8g", 0.2423, 0.2501, 0.8729]], "relaxed_in": "r²SCAN", "starting_structure": "a calculated one from the Materials Cloud three-dimensional crystals database, as copied in the data set Massive Atomic Diversity"}, "values": {"r²SCAN_gap_without_the_coupling_eV": 1.02, "r²SCAN_gap_with_the_coupling_eV": 1.01, "valence_top_at": "Γ", "conduction_bottom_at": "Γ", "valence_spin_splitting_meV": 0, "valence_spin_splitting_coefficient_α_eV_Å": 0.05, "conduction_spin_splitting_meV": 0, "conduction_spin_splitting_coefficient_α_eV_Å": "under 0.05"}, "measured": ["Measured: band gap 2.11 eV (10 K, optical transmission)."], "ground_state": {"method": "r²SCAN", "program": "dft", "energy_above_hull_meV_per_atom": 0, "magnetic_order": "none"}, "notes_on_the_results": {"notes": ["r²SCAN's gap with the coupling, 1.01 eV, is well under HSE06's with spin–orbit coupling, 1.90, which can make the spin splittings many times too large.", "Without the coupling, the valence edge at Γ has three levels within 93 meV. With it, the second pair of levels there lies 89 meV lower than the first, and the third 113 meV lower. The closest fit to one threefold level has a split-off energy of 45 meV. That doesn't count as a value, since unrelated levels can fit so small an energy by chance.", "Without the coupling, the conduction edge isn't a threefold level that lies clear of the other bands, so it gets no split-off energy.", "Spins at the valence edge: the band's two branches lie within 1 meV of each other. Near Γ they part by 2αk, with a linear coefficient α of 0.05 eV Å across [0 0 1] and next to nothing along it. The spins turn the opposite way to k as k goes round the point, in Dresselhaus's pattern. Their component along any one axis makes up at most 50% of their squared length, with each direction of k weighted by its splitting squared.", "Spins at the conduction edge: the band's two branches lie within 1 meV of each other. Near Γ they have no splitting that is linear in k, or one with a coefficient under 0.05 eV Å."]}, "run_times": {"this_property": ["r²SCAN+SOC single point with band energies (8 atoms, 75 k-points, with a search for the band edges): 42 s on 16 vCPUs (AMD EPYC)."]}}